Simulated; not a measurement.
{"material": "Pm-3m Ti₃InN(110) on Im-3m Ir₃Ge₇(110)", "family": "joints between two conductors", "design": {"substrate": "Ir3Ge7", "film": "Ti3InN", "fit": 1}, "method": "One abrupt interface between two stoichiometric slabs in vacuum, at 0 K, with the film strained to the substrate. Indices are on the axes of each space group's standard setting. Each crystal was relaxed beforehand in r²SCAN+rVV10 in VASP. The learned potential PET-MAD ranked its faces and endings, and with D3 chose the arrangement, and but for magnetic metals and some other magnets set the film's thinning and inner displacements and each slab's far face, which DFT holds as they are. r²SCAN+rVV10 in our DFT code (PAW, 480 eV, dipole correction) relaxed up to 6 Å on each side of the interface, and the same atoms of each slab alone, for up to three pairs of endings. The values are those of the pair with the highest work of separation less the cost of its two cuts, which is the potential's less what the bare slabs gain in DFT.", "check_against_measurements": {"summary": "The works were compared with published values for 30 pairs. The 6 pairs of solid elements, whose values rest on estimated surface energies, were 0.27 J/m² off (root mean square), but the 24 of a metal on a carbide, nitride or boride, mostly measured as liquid drops and then raised by 28% (the median by which the solid metals' calculated surface energies exceed their liquids' measured surface tensions), were 1.3 J/m² too high on average, and their differences hardly beat predicting none (1.15 against 1.26 J/m²). The work functions of 41 faces, nearly all of elements, were 0.31 eV off, and 0.11 eV too low on average. Works between other compounds, and the distance, are unchecked. About a fifth of the library was added after this comparison: most of its magnets, ordered alloys and semimetals, every crystal of over 24 atoms, and those with Pr, Nd or a noble gas.", "properties": {"work of separation": {"bar": "missed, with an error in a change of 1.18 J/m², against a bar of 0.45 and 1.44 for predicting no change", "least_change_taken_as_resolved": "1.45 J/m²"}, "contact potential": {"bar": "missed, with an error in a change of 0.41 eV, against a bar of 0.30 and 0.82 for predicting no change", "least_change_taken_as_resolved": "0.45 eV"}}}, "warnings": ["Nothing tests how far the two crystals would react in time, or whether this interface could be grown. Other faces, endings or oxygen contents can give very different values."], "substrate": {"formula": "Ir3Ge7", "space_group": "Im-3m", "lattice_lengths_A": [8.674, 8.674, 8.674], "face": "(110)", "cells_in_the_ending": 1, "outer_planes_before_relaxing": "Ir₂Ge₂, Ge₂ at 1.0 Å, Ir₂Ge₂ at 2.0 Å, Ge₂ at 2.5 Å", "on_the_relaxed_bare_face": "each element's outermost atom lies at a depth of 0.0 Å for Ge and 0.3 Å for Ir", "bare_work_function_eV": 4.8}, "film": {"formula": "Ti3InN", "space_group": "Pm-3m", "lattice_lengths_A": [4.179, 4.179, 4.179], "face": "(110)", "cells_in_the_ending": 1, "outer_planes_before_relaxing": "Ti₂, TiInN at 1.5 Å, Ti₂ at 3.0 Å", "on_the_relaxed_bare_face": "each element's outermost atom lies at a depth of 0.0 Å for Ti, 1.1 Å for In and 1.4 Å for N", "note": "The lattice lengths are the unstrained crystal's, and the bare levels the strained film's.", "bare_work_function_eV": 3.48}, "fit": "2 cells of Ti₃InN(110) on 1 of Ir₃Ge₇(110), with [1-1-1] along [1-1-1], in 53.2 Å² and 80 atoms; the film is strained by +3.8% and +3.8% in the plane and −3.7% along its normal", "values": {"work_of_separation_J_per_m2": 3.91, "shortest_distance_across_A": 2.52, "contact_potential_eV": -1.31}, "standard_errors": {}, "definitions": {"work_of_separation_J_per_m2": "The energy to part the interface into two relaxed slabs, with the film still strained.", "shortest_distance_across_A": "The shortest distance between an atom of the substrate and one of the film.", "contact_potential_eV": "The film's work function less the substrate's, on the bare faces that join."}, "search": ["the learned potential PET-MAD, with D3's dispersion, relaxed 72 placings of 9 pairs of endings, and has a work of separation of 3.90 J/m² for this one", "Ir₃Ge₇ ends, before relaxing and in one cell of its face, in Ir₂Ge₂, Ge₂ at 1.0 Å, Ir₂Ge₂ at 2.0 Å, Ge₂ at 2.5 Å", "Ti₃InN ends, before relaxing and in one cell of its face, in Ti₂, TiInN at 1.5 Å, Ti₂ at 3.0 Å"], "other_endings": ["in the same DFT with Ir₃Ge₇ ending in Ge₂, Ir₂Ge₄ at 1.5 Å, which ranks 0.16 J/m² behind: contact potential −1.08 eV and work of separation 3.62 J/m², with a bare work function of 4.57 eV for Ir₃Ge₇ and Ti–Ge nearest across (its joined cell's furthest atom, of Ge, moved 0.39 Å)", "in the same DFT with Ir₃Ge₇ ending in Ge, Ir₂Ge₂ at 1.0 Å, Ge₂ at 1.5 Å (the cut goes through a plane of Ge₂, and leaves it partly filled, with Ge) and Ti₃InN ending in Ti, TiInN at 1.5 Å, Ti₂ at 3.0 Å (the cut goes through a plane of Ti₂, and leaves it partly filled, with Ti), which ranks 0.42 J/m² behind: contact potential −1.19 eV and work of separation 3.34 J/m², with a bare work function of 4.40 eV for Ir₃Ge₇, a bare work function of 3.21 eV for Ti₃InN and Ti–Ge nearest across (its joined cell's furthest atom, of Ge, moved 2.69 Å; less sure, for a rearranged joined cell and a rearranged bare slab)"], "bonding": "shortest distance across 2.52 Å (Ti–Ge, the film's atom first); contacts within 1.17 times their covalent radii and 0.7 Å of both atoms' shortest: Ti–Ge 15.0 per nm² at 2.52–2.68 Å, Ti–Ir 18.8 per nm² at 2.65–3.13 Å, In–Ge 3.8 per nm² at 3.03 Å, In–Ir 1.9 per nm² at 3.09 Å", "structure": {"cell_A": [[7.512, 0.0, 0.0], [-2.504, 7.082, 0.0], [0.0, 0.0, 38.4]], "symbols": "Ge Ge Ir Ir Ge Ge Ge Ge Ge Ge Ge Ge Ir Ir Ge Ge Ir Ir Ge Ge Ge Ge Ir Ir Ge Ge Ge Ge Ge Ge Ge Ge Ir Ir Ge Ge Ir Ir Ge Ge Ti In N Ti Ti Ti In N Ti Ti Ti In N Ti Ti Ti In N Ti Ti Ti In N Ti Ti Ti In N Ti Ti Ti In N Ti Ti Ti In N Ti Ti", "substrate_atoms": 40, "positions_from_the_learned_potential_A": [[1.38, 4.33, 7.7], [3.64, 2.72, 7.7], [3.33, 4.71, 9.42], [1.68, 2.37, 9.42], [5.09, 0.01, 9.16], [-0.09, 7.07, 9.17], [-1.7, 4.81, 9.17], [6.7, 2.28, 9.16], [3.79, 2.63, 10.74], [1.21, 4.45, 10.74], [4.18, 5.92, 11.36], [0.82, 1.16, 11.36], [-0.82, 5.89, 11.42], [5.82, 1.19, 11.42], [6.26, 3.54, 12.25], [3.76, 0.0, 12.25], [0.8, 4.74, 13.34], [4.21, 2.34, 13.34], [3.34, 4.73, 13.38], [1.67, 2.36, 13.38], [6.26, 0.89, 13.89], [-1.25, 6.2, 13.89], [0.8, 1.13, 15.41], [4.21, 5.95, 15.42], [-0.0, 3.54, 15.42], [5.01, 3.54, 15.41], [3.34, 1.17, 15.41], [1.67, 5.9, 15.42], [-1.27, 6.21, 16.99], [6.28, 0.87, 16.97], [1.72, 2.43, 17.45], [3.29, 4.65, 17.45], [4.27, 2.3, 17.46], [0.74, 4.79, 17.48], [3.75, 0.01, 18.49], [6.25, 3.54, 18.49], [5.84, 1.17, 19.53], [-0.83, 5.91, 19.57], [0.8, 1.13, 19.34], [4.22, 5.95, 19.33], [5.02, 6.94, 30.7], [5.08, 1.71, 30.64], [3.88, 5.33, 30.45], [2.51, 6.17, 29.32], [5.12, 4.31, 29.32], [5.07, 1.72, 27.81], [-2.43, 7.04, 27.81], [1.32, 7.03, 27.81], [5.09, 4.37, 26.37], [2.56, 6.15, 26.37], [-2.43, 7.03, 24.87], [5.08, 1.72, 24.96], [3.82, 5.27, 25.0], [2.57, 6.11, 23.56], [5.04, 4.35, 23.58], [5.28, 1.58, 22.08], [-2.43, 7.04, 22.02], [1.32, 7.04, 22.18], [4.93, 3.9, 20.71], [2.06, 5.87, 20.66], [2.52, 3.4, 30.7], [0.07, 5.25, 30.64], [1.37, 1.78, 30.45], [0.01, 2.63, 29.32], [2.62, 0.77, 29.32], [0.07, 5.26, 27.81], [2.58, 3.5, 27.81], [-1.19, 3.49, 27.81], [2.58, 0.83, 26.37], [0.05, 2.61, 26.37], [2.57, 3.5, 25.02], [0.07, 5.27, 24.97], [1.32, 1.73, 25.0], [0.11, 2.62, 23.55], [2.59, 0.89, 23.58], [-0.15, 5.42, 22.11], [2.55, 3.52, 22.19], [-1.19, 3.5, 22.17], [2.97, 1.14, 20.72], [0.17, 3.2, 20.65]], "relaxed_positions_A": [[1.38, 4.33, 7.7], [3.64, 2.72, 7.7], [3.33, 4.71, 9.42], [1.68, 2.37, 9.42], [5.09, 0.01, 9.16], [-0.09, 7.07, 9.17], [-1.7, 4.81, 9.17], [6.7, 2.28, 9.16], [3.79, 2.63, 10.74], [1.21, 4.45, 10.74], [4.18, 5.92, 11.36], [0.82, 1.16, 11.36], [-0.82, 5.89, 11.42], [5.82, 1.19, 11.42], [6.26, 3.54, 12.25], [3.76, 0.0, 12.25], [0.8, 4.74, 13.34], [4.21, 2.34, 13.34], [3.34, 4.73, 13.38], [1.67, 2.36, 13.38], [6.26, 0.89, 13.89], [-1.25, 6.2, 13.89], [0.8, 1.16, 15.45], [4.18, 5.95, 15.45], [-0.02, 3.56, 15.41], [5.01, 3.56, 15.39], [3.33, 1.18, 15.39], [1.65, 5.91, 15.41], [-1.28, 6.22, 16.96], [6.25, 0.9, 16.93], [1.7, 2.46, 17.47], [3.26, 4.66, 17.47], [4.24, 2.32, 17.43], [0.71, 4.81, 17.51], [3.72, 0.05, 18.46], [6.2, 3.56, 18.46], [5.76, 1.24, 19.53], [-0.84, 5.91, 19.58], [0.75, 1.13, 19.35], [4.2, 6.0, 19.35], [5.08, 6.9, 30.77], [5.14, 1.67, 30.7], [3.93, 5.28, 30.52], [2.57, 6.12, 29.38], [5.18, 4.27, 29.38], [5.13, 1.67, 27.87], [-2.37, 7.0, 27.87], [1.38, 6.99, 27.87], [5.14, 4.32, 26.43], [2.62, 6.11, 26.43], [-2.34, 6.97, 24.93], [5.18, 1.64, 25.0], [3.89, 5.22, 25.02], [2.62, 6.03, 23.57], [5.12, 4.24, 23.64], [5.33, 1.55, 22.12], [-2.35, 6.98, 22.06], [1.39, 6.97, 22.18], [5.01, 3.99, 20.81], [2.04, 5.81, 20.63], [2.58, 3.36, 30.77], [0.13, 5.21, 30.7], [1.43, 1.74, 30.52], [0.06, 2.58, 29.38], [2.68, 0.73, 29.38], [0.12, 5.21, 27.87], [2.63, 3.46, 27.87], [-1.13, 3.44, 27.87], [2.64, 0.78, 26.43], [0.11, 2.57, 26.43], [2.65, 3.44, 25.08], [0.12, 5.22, 25.03], [1.39, 1.69, 25.02], [0.2, 2.6, 23.57], [2.73, 0.84, 23.64], [-0.06, 5.35, 22.23], [2.61, 3.47, 22.18], [-1.1, 3.45, 22.18], [2.91, 1.03, 20.81], [0.21, 3.23, 20.63]], "largest_force_eV_per_A": 0.076}, "run_times": ["structure search with the learned potential PET-MAD and D3 (80 atoms): 325 s on 16 vCPUs (AMD EPYC).", "r²SCAN+rVV10 relaxation of a slab in our DFT code, 8 runs (40 to 80 atoms): 51 to 213 s each on 16 vCPUs (AMD EPYC, Intel Xeon).", "r²SCAN+rVV10 single point of a slab in our DFT code, 8 runs (40 to 80 atoms): 56 to 493 s each on 16 vCPUs (AMD EPYC, Intel Xeon)."]}